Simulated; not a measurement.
{"formula": "HfZrCu2Ga2", "space_group": "P-6m2", "property": "relaxed structure and formation energy", "method": {"name": "r²SCAN", "program": "dft", "known_error": "On alloys and other crystals with few anions or none in our tests, it missed measured formation enthalpies by 0.05 eV per atom and volumes by 1.5% on average. Its competing phases and elements may have used one too. Put on one zero, their energies agreed within 0.13 meV per atom in nine of ten, but about one magnetic run in fifty ended in another state."}, "notes": ["A learned potential took the relaxation's first steps, and DFT finished it. No distortion of lower symmetry was looked for, except any that an order of spins or orbitals brings, so the crystal may be unstable against one.", "The values with spin–orbit coupling rest on a further run, with no atom moved. All the others leave it out.", "The hull is built from a list of measured and predicted phases of these elements, in the same method. Most of those were relaxed by a learned potential and then loosely by DFT, which in a few left the potential's cell as it was.", "In our tests the cohesive energies of 22 transition metals missed by 0.4 eV per atom on average, and a compound carries its elements' errors in proportion.", "The states at the Fermi level are averaged over about 0.1 eV.", "Our list of phases has no other structure of this formula, so none was compared."], "structure": {"cell": {"a": 4.144, "c": 6.572}, "sites": [["Hf", "1a", 0, 0, 0], ["Zr", "1b", 0, 0, 0.5], ["Cu", "2h", "1/3", "2/3", 0.202], ["Ga", "2i", "2/3", "1/3", 0.2689]], "relaxed_in": "r²SCAN", "before_relaxation": {"source": "a calculated one, made by putting other elements into a structure from the Materials Project or the Crystallography Open Database and relaxing it with the learned potential PET-OMat", "space_group": "P-6m2", "cell": {"a": 4.186, "c": 6.553}, "sites": [["Hf", "1a", 0, 0, 0], ["Zr", "1b", 0, 0, 0.5], ["Cu", "2h", "1/3", "2/3", 0.2053], ["Ga", "2i", "2/3", "1/3", 0.2662]]}}, "values": {"formation_energy_eV_per_atom": -0.491, "energy_above_hull_meV_per_atom": 0, "cohesive_energy_eV_per_atom": 4.74, "band_gap_eV": 0.0, "states_at_fermi_level_per_eV_per_atom": 0.23, "unenhanced_sommerfeld_coefficient_mJ_per_K2_per_mol_of_atoms": 0.54, "density_g_per_cm3": 9.11, "volume_Å3_per_atom": 16.29, "magnetic_order": "none", "formation_energy_with_spin_orbit_eV_per_atom": -0.491, "band_gap_with_spin_orbit_eV": 0.0, "states_at_fermi_level_with_spin_orbit_per_eV_per_atom": 0.23, "dimensions_of_bonding": 3, "is_polar": false, "nearest_neighbours_Å": {"Cu–Ga": 2.43, "Hf–Cu": 2.74, "Zr–Ga": 2.83}, "neighbours": {"Hf": "6 Cu at 2.74 Å, 6 Ga at 2.97 Å and 2 Zr at 3.29 Å", "Zr": "6 Ga at 2.83 Å, 6 Cu at 3.09 Å and 2 Hf at 3.29 Å", "Cu": "3 Ga at 2.43 Å, 1 Cu at 2.66 Å, 3 Hf at 2.74 Å and 3 Zr at 3.09 Å", "Ga": "3 Cu at 2.43 Å, 3 Zr at 2.83 Å, 3 Hf at 2.97 Å and 1 Ga at 3.04 Å"}, "lowest_mixture_of_other_formulas": [{"formula": "HfCuGa", "space_group": "P6_3mc", "share_of_atoms": 0.5, "formation_energy_eV_per_atom": -0.467, "structure_is_from": "Alexandria"}, {"formula": "ZrCuGa", "space_group": "P-6m2", "share_of_atoms": 0.5, "formation_energy_eV_per_atom": -0.512, "structure_is_by_analogy": true}], "energy_above_that_mixture_meV_per_atom": -2}, "notes_on_the_results": {"notes": ["The formation energy is relative to hcp Hf, ω-Zr (lower in r²SCAN than its usual form), fcc Cu and α-Ga.", "The relaxed crystal is itself among the listed phases, one from OQMD.", "No lower state came from starting with parallel or opposed spins.", "Its electrons could fill whole bands, but these overlap the next by at least 0.89 eV."]}, "run_times": {"relaxation_and_ground_state": ["The learned potential PET-MAD, first guess at the structure, which DFT may not use (6 atoms): 10 s on 4 vCPUs (AMD EPYC).", "r²SCAN single point, 8 runs: from 8 s (6 atoms, 600 k-points, light settings) to 30 s (12 atoms, 243 k-points, spin-polarised, light settings) on 4 vCPUs (AMD EPYC), summing to 2.0 min.", "r²SCAN single point, 2 runs (12 atoms, 300 k-points, spin-polarised, light settings): 27 to 29 s each on 16 vCPUs (AMD EPYC).", "r²SCAN relaxation (6 atoms, 486 k-points, 4 steps): 18 s on 4 vCPUs (AMD EPYC).", "r²SCAN single point with band energies (6 atoms, 600 k-points, bands at 188 k-points): 31 s on 4 vCPUs (AMD EPYC).", "r²SCAN single point with density of states (6 atoms, 245 k-points, 1,960-point k-mesh for the density of states): 22 s on 4 vCPUs (AMD EPYC).", "r²SCAN+SOC single point with density of states (6 atoms, 245 k-points, 1,960-point k-mesh for the density of states): 21 s on 16 vCPUs (AMD EPYC).", "Together these used 34 vCPU-minutes."]}}